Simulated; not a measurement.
{"formula": "CeMoO4Cl", "space_group": "Pc", "property": "a calculation that gave no result", "of": "relaxed structure and ground state", "method": {"name": "r²SCAN0", "program": "The DFT code and perhaps", "in_general": "The crystal is relaxed with density functional theory in a plane-wave PAW code, using r²SCAN0, a hybrid of r²SCAN with a quarter of exact exchange, with spin. DFT starts from a learned potential's guess (PET-MAD or PET-OMat) where that lies near the starting structure, and from the starting structure too where the guess goes far. A few collinear magnetic orders are tried wherever a moment survives, and the relaxation keeps the starting symmetry unless such an order lowers it. All this is at 0 K, for perfectly ordered crystals, without zero-point energy, spin–orbit coupling, a Hubbard U or long-range dispersion forces. Here r²SCAN relaxes each crystal first and searches its magnetic orders. r²SCAN0 then relaxes it again on a coarser k-mesh, and its energy is corrected to the usual mesh by the change that r²SCAN shows between the two. In HSE06, where we tested it, that leaves an error of about 2 meV per atom in an insulator, and up to 20 in a metal. Where both functionals give a crystal no moments and a gap of over 0.15 eV, and r²SCAN shows that the coarser mesh displaces its structure, that is corrected in the same way."}, "notes": ["Its times may leave out other runs that it had begun."], "structure": {"relaxed_in": null, "starting_structure": "a measured one from the Crystallography Open Database", "before_relaxation": {"space_group": "Pc", "cell": {"a": 9.551, "b": 5.793, "c": 7.95, "beta": 90.01}, "sites": [["Ce", "2a", 0, 0.0497, 0], ["Ce", "2a", 0.414, 0.4504, 0.2494], ["Mo", "2a", 0.5642, 0.002, 0.0349], ["Mo", "2a", 0.8492, 0.4941, 0.7833], ["O", "2a", 0.4694, 0.2714, 0.5238], ["O", "2a", 0.4751, 0.2634, 0.9682], ["O", "2a", 0.5465, 0.0702, 0.2514], ["O", "2a", 0.6711, 0.4984, 0.2404], ["O", "2a", 0.7446, 0.0269, 0.5009], ["O", "2a", 0.8568, 0.4391, 0.0015], ["O", "2a", 0.9351, 0.2304, 0.2746], ["O", "2a", 0.9403, 0.239, 0.7199], ["Cl", "2a", 0.1822, 0.4896, 0.9986], ["Cl", "2a", 0.2301, 0.0092, 0.2474]]}}, "notes_on_the_results": {"notes": ["It was stopped before it finished."]}, "run_times": {"this_calculation": ["The learned potential PET-MAD, first guess at the structure, which DFT may not use (28 atoms): 16 s on 4 vCPUs (AMD EPYC).", "r²SCAN single point, with its SCF unconverged, 2 runs (28 atoms, 24 k-points, spin-polarised): 1.9 min each on 16 vCPUs (AMD EPYC).", "r²SCAN single point, 27 runs (spin-polarised): from 73 s (28 atoms, 32 k-points, light settings) to 31 min (56 atoms, 18 k-points, light settings) on 16 vCPUs, summing to 3.3 h.", "r²SCAN single point (28 atoms, 32 k-points, light settings): 2.8 min on 4 vCPUs (Intel Xeon).", "r²SCAN relaxation, with its SCF unconverged, 3 runs (spin-polarised): from 1.8 min (28 atoms, 24 k-points) to 7.4 min (56 atoms, 24 k-points) on 16 vCPUs, summing to 16 min.", "r²SCAN relaxation, 2 runs (spin-polarised): 16 min (56 atoms, 24 k-points, 9 steps) and 33 min (28 atoms, 90 k-points, 18 steps) on 32 vCPUs (AMD EPYC).", "r²SCAN relaxation (28 atoms, 24 k-points, spin-polarised, 7 steps): 9.8 min on 16 vCPUs (AMD EPYC).", "r²SCAN0 single point, 2 runs (spin-polarised): 47 min (28 atoms, 8 k-points) and 2.5 h (56 atoms, 4 k-points) on 16 vCPUs.", "PBEsol+U single point, with its SCF unconverged, 4 runs (spin-polarised): from 2.7 min (28 atoms, 8 k-points) to 7.5 min (56 atoms, 4 k-points) on 4 vCPUs (AMD EPYC), summing to 22 min.", "PBEsol+U single point, 2 runs (spin-polarised): 6.5 min (56 atoms, 4 k-points) and 7.5 min (28 atoms, 8 k-points) on 16 vCPUs.", "PBEsol+U single point (28 atoms, 8 k-points, spin-polarised): 27 s on 4 vCPUs (AMD EPYC).", "PBEsol+U search for the lowest filling of the orbitals, with its SCF unconverged (56 atoms, 4 k-points, spin-polarised, light settings): 7.4 min on 4 vCPUs (AMD EPYC).", "r²SCAN0 single point, with its SCF unconverged, 4 runs (spin-polarised): from 3.0 min (28 atoms, 8 k-points) to 21 min (56 atoms, 4 k-points) on 16 vCPUs (AMD EPYC), summing to 40 min.", "PBEsol+U search for the lowest filling of the orbitals (28 atoms, 8 k-points, spin-polarised, light settings): 4.7 min on 4 vCPUs (AMD EPYC).", "r²SCAN0 relaxation, with its SCF unconverged (56 atoms, 4 k-points, spin-polarised): 8.4 min on 16 vCPUs (AMD EPYC).", "r²SCAN0 relaxation, unfinished (56 atoms, 4 k-points, spin-polarised): 20 h on 16 vCPUs (Intel Xeon).", "Together these used 478 vCPU-hours."]}}